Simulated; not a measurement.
{"material": "P4/mmm CuAu(110) on P6₃mc CuI(10-10)", "family": "metals on semiconductors and insulators", "design": {"substrate": "CuI P6_3mc", "film": "CuAu", "fit": 1}, "method": "One abrupt interface between two stoichiometric slabs in vacuum, at 0 K, with the film strained to the substrate. Indices are on the axes of each space group's standard setting. Each crystal was relaxed beforehand in r²SCAN+rVV10 in VASP. The learned potential PET-MAD ranked its faces and endings, and with D3 chose the arrangement, and but for magnetic metals and some other magnets set the film's thinning and inner displacements and each slab's far face, which DFT holds as they are. r²SCAN+rVV10 in our DFT code (PAW, 480 eV, dipole correction) relaxed up to 6 Å on each side of the interface, and the same atoms of each slab alone, for up to three pairs of endings. The values are those of the pair with the highest work of separation less the cost of its two cuts, which is the potential's less what the bare slabs gain in DFT. Band edges are those of the unstrained bulk crystals in HSE06, plus any spin–orbit shift from r²SCAN in VASP, lined up by the atoms' potentials in each slab's middle, and followed to the interface along any field there.", "check_against_measurements": {"summary": "The barriers were compared with published measurements on 249 pairs, whatever face was measured and with a pair's two barriers related by its measured gap, and were 0.45 eV off for electrons and 0.53 for holes (root mean square), with the largest misses on wide gaps. Their differences between two substrates under one metal beat predicting none, though for electrons only narrowly without the gaps of over 5 eV, but those between two metals on one substrate didn't: they were 0.44 eV off against 0.38, though 70% of those measured at 0.2 eV or more had the right sign. The works were compared with those of 62 pairs, mostly from liquid drops on ceramics or glass and then raised by 28% (the median by which the solid metals' calculated surface energies exceed their liquids' measured surface tensions), and were 0.76 J/m² too high on average, most of all on nitrides, SiC and diamond, and their differences were worse than predicting none (1.04 against 0.54 J/m²). The dipole is unchecked. Where two metals' barriers were calculated to differ by 0.65 eV or more, the measured difference was typically a third of that, so a ranking of metals is the calculation's, and may not hold in real contacts. The 25 electron barriers that were calculated at 0.6 eV or less, with 1.5 eV or more for holes, were 0.5 eV too low on average. About a fifth of the library was added after this comparison: most of its magnets, ordered alloys and semimetals, every crystal of over 24 atoms, and those with Pr, Nd or a noble gas. Eleven electron barriers with those metals, seven of them Cr's, were then 0.77 eV off, or 0.43 without Cr on BN, which was 2.2 eV too low. Three more were stopped unfinished.", "properties": {"electron barrier": {"bar": "missed, with an error in a change of substrate of 0.63 eV, against a bar of 0.40 and 1.31 for predicting no change", "least_change_taken_as_resolved": "0.65 eV"}, "hole barrier": {"bar": "missed, with an error in a change of substrate of 0.80 eV, against a bar of 0.40 and 1.71 for predicting no change", "least_change_taken_as_resolved": "0.8 eV"}}, "failed": {"a barrier's change between two metals on one substrate": "an error of 0.44 eV, against a bar of 0.40 and 0.38 for predicting no change", "work of separation": "an error in a change of 1.04 J/m², against a bar of 0.45 and 0.54 for predicting no change"}}, "warnings": ["Nothing tests how far the two crystals would react in time, or whether this interface could be grown. Other faces, endings or oxygen contents can give very different values."], "caution": "Some of these results are doubtful; see the notes after them.", "substrate": {"formula": "CuI", "space_group": "P6_3mc", "face": "(10-10)", "cells_in_the_ending": 1, "outer_planes_before_relaxing": "CuI, CuI at 1.2 Å", "on_the_relaxed_bare_face": "each element's outermost atom lies at a depth of 0.0 Å for I and 1.3 Å for Cu", "hse06_gap_eV": 2.59, "r2scan_rvv10_gap_without_spin_orbit_coupling_eV": 1.72, "spin_orbit_coupling_included": true, "bare_ionisation_energy_eV": 5.49, "bare_electron_affinity_eV": 2.89}, "film": {"formula": "CuAu", "space_group": "P4/mmm", "face": "(110)", "cells_in_the_ending": 1, "outer_planes_before_relaxing": "CuAu, CuAu at 2.0 Å", "on_the_relaxed_bare_face": "each element's outermost atom lies at a depth of 0.0 Å for Au and 0.1 Å for Cu", "note": "The lattice lengths are the unstrained crystal's, and the bare levels the strained film's.", "bare_work_function_eV": 4.87}, "fit": "2 cells of CuAu(110) on 1 of CuI(10-10), with [1-10] along [1-210], in 29.4 Å² and 44 atoms; the film is strained by +2.9% and +1.6% in the plane and −2.5% along its normal", "values": {"electron_barrier_eV": 1.77, "hole_barrier_eV": 0.82, "work_of_separation_J_per_m2": 1.1, "shortest_distance_across_A": 2.45, "interface_dipole_eV": 0.21}, "standard_errors": {}, "definitions": {"electron_barrier_eV": "The substrate's conduction edge less the Fermi level.", "hole_barrier_eV": "The Fermi level less the substrate's valence edge.", "work_of_separation_J_per_m2": "The energy to part the interface into two relaxed slabs, with the film still strained.", "shortest_distance_across_A": "The shortest distance between an atom of the substrate and one of the film.", "interface_dipole_eV": "How far joining raises the film's levels against the substrate's, from where a common vacuum level puts them."}, "search": ["the learned potential PET-MAD, with D3's dispersion, relaxed 32 placings, and has a work of separation of 1.17 J/m² for this one", "CuI ends, before relaxing and in one cell of its face, in CuI, CuI at 1.2 Å", "CuAu ends, before relaxing and in one cell of its face, in CuAu, CuAu at 2.0 Å", "CuAu's (110) is (100) on the fcc-like axes that are often used for it"], "other_endings": [], "bonding": "shortest distance across 2.45 Å (Cu–Cu, the film's atom first); contacts within 1.17 times their covalent radii and 0.7 Å of both atoms' shortest: Cu–Cu 6.8 per nm² at 2.45–2.53 Å, Cu–I 3.4 per nm² at 2.66 Å, Au–Cu 6.8 per nm² at 2.68–2.69 Å", "structure": {"cell_A": [[4.216, 0.0, 0.0], [0.0, 6.964, 0.0], [0.0, 0.0, 43.2]], "symbols": "Cu I Cu I Cu I Cu I Cu I Cu I Cu I Cu I Cu I Cu I Cu Au Cu Au Cu Au Cu Au Cu Au Cu Au Cu Au Cu Au Cu Au Cu Au Cu Au Cu Au", "substrate_atoms": 20, "positions_from_the_learned_potential_A": [[3.69, 6.65, 8.91], [4.07, 4.54, 7.58], [1.96, 3.82, 8.86], [1.64, 1.15, 8.85], [2.18, 0.07, 11.12], [2.1, 4.44, 11.37], [0.0, 3.48, 12.53], [0.0, 0.9, 12.53], [4.22, 0.0, 14.96], [4.22, 4.38, 14.96], [2.11, 3.48, 16.18], [2.11, 0.9, 16.18], [2.11, 0.0, 18.61], [2.11, 4.38, 18.61], [0.0, 3.5, 19.84], [4.22, 0.91, 19.79], [0.01, 0.01, 22.34], [0.02, 4.46, 22.28], [2.15, 3.79, 23.92], [2.12, 1.19, 23.13], [0.08, 1.91, 35.53], [2.18, 3.66, 35.62], [2.19, 1.91, 33.65], [0.08, 3.66, 33.59], [0.07, 1.92, 31.61], [2.18, 3.66, 31.62], [2.18, 1.92, 29.66], [0.07, 3.64, 29.61], [0.05, 1.91, 27.53], [2.17, 3.6, 27.64], [2.17, 1.91, 25.66], [0.06, 3.75, 25.6], [0.08, 5.4, 35.53], [2.18, 0.17, 35.62], [2.19, 5.4, 33.65], [0.08, 0.17, 33.59], [0.07, 5.4, 31.61], [2.18, 0.17, 31.62], [2.18, 5.39, 29.61], [0.07, 0.19, 29.63], [0.05, 5.4, 27.67], [2.17, 0.23, 27.66], [2.16, 5.41, 25.76], [0.05, 0.04, 25.64]], "relaxed_positions_A": [[3.69, 6.65, 8.91], [4.07, 4.54, 7.58], [1.96, 3.82, 8.86], [1.64, 1.15, 8.85], [2.18, 0.07, 11.12], [2.1, 4.44, 11.37], [0.0, 3.48, 12.53], [0.0, 0.9, 12.53], [4.22, 0.0, 14.96], [4.22, 4.38, 14.96], [2.11, 3.48, 16.18], [2.11, 0.9, 16.18], [2.11, 0.0, 18.61], [2.11, 4.38, 18.61], [0.0, 3.51, 19.86], [4.22, 0.91, 19.77], [0.01, 0.02, 22.31], [0.02, 4.45, 22.29], [2.15, 3.78, 23.97], [2.12, 1.19, 23.1], [0.08, 1.91, 35.56], [2.18, 3.65, 35.64], [2.19, 1.91, 33.67], [0.08, 3.66, 33.61], [0.07, 1.91, 31.63], [2.18, 3.66, 31.64], [2.18, 1.92, 29.67], [0.07, 3.63, 29.62], [0.06, 1.9, 27.54], [2.17, 3.59, 27.64], [2.16, 1.9, 25.67], [0.05, 3.75, 25.63], [0.08, 5.4, 35.56], [2.18, 0.17, 35.64], [2.19, 5.4, 33.67], [0.08, 0.17, 33.61], [0.07, 5.4, 31.63], [2.18, 0.17, 31.64], [2.18, 5.39, 29.61], [0.07, 0.19, 29.64], [0.05, 5.4, 27.68], [2.17, 0.23, 27.67], [2.16, 5.43, 25.78], [0.05, 0.06, 25.66]], "largest_force_eV_per_A": 0.027}, "notes_on_the_results": {"known_limit": "Against measurements of liquid metals on crystals with a gap, this method's works of separation did worse than predicting no change. They are those of ideal, clean faces, and can be many times the measured ones, above all on diamond, SiC and nitrides. ", "warnings": ["Alone, the slab of CuI has rearranged, moving an atom of Cu by 1.3 Å. Its bare levels are that slab's, and the work is measured against it.", "The calculated cell of CuAu differs in shape from its measured one by over 5%, so the fit and the strains may not be the real crystal's."]}, "run_times": ["structure search with the learned potential PET-MAD and D3 (44 atoms): 120 s on 16 vCPUs (AMD EPYC).", "r²SCAN+rVV10 potentials and edges of a bulk crystal in our DFT code (4 atoms): 6 s on 16 vCPUs (AMD EPYC).", "HSE06 band edges of a bulk crystal in our DFT code (4 atoms): 8 s on 16 vCPUs (AMD EPYC).", "r²SCAN+rVV10 relaxation of a slab in our DFT code, 3 runs (20 to 44 atoms): 19 to 123 s each on 16 vCPUs (AMD EPYC, Intel Xeon).", "r²SCAN+rVV10 single point of a slab in our DFT code, 3 runs (20 to 44 atoms): 55 to 133 s each on 16 vCPUs (AMD EPYC)."]}